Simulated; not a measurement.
{"formula": "Y4Ni2InGe4", "space_group": "C2/m", "property": "optical response and colour of a metal", "method": {"name": "r²SCAN", "program": "dft", "known_error": "In our tests on 21 metals, its reflectance near 633 nm missed the measured one by 4 percentage points in the median, but by 19 to 28 in copper, TiN and AuAl₂, and in an earlier test by 38 in VN."}, "notes": ["The spectrum is that of independent particles, without local fields or spin–orbit coupling. The free electrons' damping isn't calculated, but taken as 0.1 eV. The transitions between bands are smeared by 0.1 eV, and their lifetimes, which would smooth peaks and dips, are left out.", "A reflectance is a flat surface's at normal incidence, and the colour is that of its mirror reflection in daylight. They and ε are means over polarisations. The film is free-standing and has that mean ε, and the sunlight is AM1.5G. The sphere is far smaller than the wavelength, and a value for a range is a mean over photon energy.", "The lowest plasmon is taken as the first energy at which ε₁ rises through zero with an ε₂ under 2, or under 5 if that zero is sharp. The strongest peak of energy loss can lie far higher. Over 8 eV ε₁ often grazes zero, so the plasmon can be many eV wide, and another zero could have counted. Its energy hasn't been tested against measurement."], "values": {"unscreened_plasma_energy_of_free_electrons_eV": 2.52, "least_unscreened_plasma_energy_over_polarisations_eV": 2.07, "polarisation_of_plasmon_and_onset": "in the direction in which the crystal conducts best", "lowest_plasmon_eV": 15.09, "interband_onset_eV": null, "reflectance_percent": {"450 nm": 47, "550 nm": 51, "633 nm": 51, "650 nm": 51}, "permittivity_at_633_nm": {"ε1": 5.0, "ε2": 21}, "interband_ε2": {"0.5 eV": 31, "0.75 eV": 25, "1 eV": 26, "1.25 eV": 25, "1.5 eV": 23, "2 eV": 21, "3 eV": 15, "5 eV": 8.6}, "colour_CIELAB": {"L*": 76, "a*": 0, "b*": 4, "C*": 4}, "sunlight_absorbed_by_an_opaque_piece_percent": 49, "daylight_through_a_10_nm_film_percent": 24, "width_of_hyperbolic_range_eV": 0.0, "absorption_of_a_small_sphere_in_water_um2_per_um3": {"400 to 700 nm": 14, "700 to 1350 nm": 4.9}, "mean_interband_ε2_from_800_to_2500_nm": 25}, "structure": {"cell": {"a": 15.491, "b": 4.227, "c": 7.034, "beta": 108.67}, "sites": [["Y", "4i", 0.345, 0, 0.0618], ["Y", "4i", 0.4072, 0, 0.6087], ["Ni", "4i", 0.2153, 0, 0.6491], ["In", "2a", 0, 0, 0], ["Ge", "4i", 0.0646, 0, 0.662], ["Ge", "4i", 0.2063, 0, 0.2785]], "relaxed_in": "r²SCAN", "starting_structure": "a calculated one, made by putting other elements into a structure from the Materials Project or the Crystallography Open Database and relaxing it with the learned potential PET-OMat"}, "ground_state": {"method": "r²SCAN", "program": "dft", "energy_above_hull_meV_per_atom": 0, "magnetic_order": "none"}, "notes_on_the_results": {"notes": ["The free electrons' plasma energy is 2.52 eV (2.9 along b, 2.5 at 44° from a and 2.1 at 25° from c). The plasmon is given for light polarised in the direction in which the crystal conducts best. That polarisation's ε₁ first rises through zero at 0.73 eV, but with an ε₂ of 24 that is too damped to count as a plasmon. The lowest zero that is sharp, or has little loss, is the plasmon at 15.09 eV.", "For light polarised in the direction in which the crystal conducts best, the ε₂ of the transitions between bands is already over 1 at 0.3 eV, the lowest energy that is looked at, so no onset is given. A clear window, in which it stays under 1 just above the plasmon, is looked for only where the plasmon lies under 5 eV.", "At 633 nm, depending on the polarisation, the reflectance runs from 46 to 55%, a contrast of 9 points.", "The absorption of a small sphere of it in water has no strong, clear peak between 0.5 and 5 eV, but rises to 60 μm² per μm³ by 5 eV. The sphere's plasmon needs ε₁ near −3.5 and a small ε₂.", "From 2.97 eV to 5.36 eV, ε₁ is negative for one polarisation and positive for another, and that is the widest of several such stretches. But to count as hyperbolic it has to be larger in size than ε₂ in both, and no such range is 0.05 eV wide. Within that stretch it comes nearest at 4.16 eV, where ε is −2.5 + 11i at 41° from a and 1.9 + 10i along b."]}, "run_times": {"this_property": ["r²SCAN single point with independent-particle optics (11 atoms, 288 k-points, 168 bands, k·p interpolation between the k-points): 53 s on 16 vCPUs (AMD EPYC)."]}}